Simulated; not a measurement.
{"formula": "ZrPdGa", "space_group": "P-6m2", "property": "electric field gradients and quadrupole couplings", "method": {"name": "r²SCAN", "program": "our DFT code", "known_error": "These runs use our DFT code's usual PAW data, as the ground state did."}, "notes": ["The gradients are for atoms at rest. Vzz is the tensor's principal value of largest size. A coupling is the size of eQVzz/h, for the isotope's tabulated quadrupole moment Q (Stone, IAEA, INDC(NDS)-0833, 2021).", "The gradients are those of the magnetic state, whose order, uneven filling of the orbitals or slight distortion can give a site a gradient or an asymmetry that the structure's symmetry forbids. Where it makes a site's atoms differ, the largest is given. An NQR line leaves out the hyperfine field of that order, which would split it."], "caution": "Some of these results are doubtful; see the notes after them.", "structure": {"cell": {"a": 4.405, "c": 3.1}, "sites": [["Zr", "1a", 0, 0, 0], ["Pd", "1d", "1/3", "2/3", 0.5], ["Ga", "1f", "2/3", "1/3", 0.5]], "relaxed_in": "r²SCAN", "starting_structure": "a calculated one, made by putting other elements into a structure from the Materials Project or the Crystallography Open Database and relaxing it with the learned potential PET-OMat"}, "values": {"sites": {"Zr": {"Vzz_1e21_V_per_m2": -4.77, "asymmetry": 0.02, "isotope": "91Zr", "quadrupole_coupling_size_MHz": 20.3, "highest_NQR_line_MHz": 6.08}, "Pd": {"Vzz_1e21_V_per_m2": 9.66, "asymmetry": 0.03, "isotope": "105Pd", "quadrupole_coupling_size_MHz": 154, "highest_NQR_line_MHz": 46.2}, "Ga": {"Vzz_1e21_V_per_m2": 11.1, "asymmetry": 0.01, "Vzz_axis": "along c", "isotope": "69Ga", "quadrupole_coupling_size_MHz": 46.0, "highest_NQR_line_MHz": 23.0}}}, "ground_state": {"method": "r²SCAN", "program": "our DFT code", "energy_above_hull_meV_per_atom": 60, "magnetic_order": "antiferromagnetic", "kind_of_order_is_decided_in_this_method": false}, "notes_on_the_results": {"notes": ["By Löwdin's projections in our DFT code, Ga's p orbital along the axis of Vzz holds 0.70 electrons, and the two across it 0.94 each on average. These counts move charge from anions to cations, so they compare only between sites with like neighbours, and to about 0.03 electron. In our tests such counts followed large changes of a gradient, but not always those of about 10%.", "The gradient at Pd is what is left of large parts that cancel. In our repeats of gradients over 0.3 × 10²¹ V/m² that passed our other checks, our DFT code's and VASP's sizes differed by over a quarter at 3 of 36 sites of Pd.", "At Zr and Pd, a coarser mesh of k-points may change the gradient by up to a quarter, or by 0.04 × 10²¹ V/m² where it is small.", "The remaining notes are on the crystal's structure and ground state.", "The crystal lies 60 meV per atom above another structure of this formula, one built by analogy with a form of HfPdGe, in space group P2_1/m.", "The magnetic order is undecided, since the lowest states are too close to rank with confidence. DFT often gives a metal weak moments that the real one lacks, so this one's may not be real."]}, "run_times": {"this_property": ["Our DFT code, r²SCAN single point with electric field gradients (6 atoms, 3,808 k-points, spin-polarised): 1.9 min on 16 vCPUs (Intel Xeon).", "Our DFT code, r²SCAN single point with electric field gradients on a coarser k-mesh as a check (6 atoms, 1,800 k-points, spin-polarised): 8.3 min on 4 vCPUs (Intel Xeon).", "Our DFT code, r²SCAN single point, 2 runs (6 atoms, 2,688 k-points, spin-polarised): 2.0 to 2.1 min each on 16 vCPUs (Intel Xeon).", "Together these used 2.1 vCPU-hours."]}}